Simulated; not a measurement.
{"formula": "LaOF", "space_group": "R-3m", "property": "point defect", "of": {"defect": "La vacancy"}, "method": {"name": "r²SCAN supercell at one k-point, searched from several starting structures in PBEsol, corrected for its size, and set against HSE06's band edges", "program": "VASP 6.6.1, with our DFT code for the band edges and the permittivity, and pydefect 0.10.1 for the correction"}, "notes": ["Charges from +3 to −3 were calculated, in a supercell of 66 atoms whose images lie 10.7 Å apart. There, at one mean-value k-point, away from Γ, VASP relaxed 54 defect structures with PBEsol, and then, with r²SCAN, the best at each charge that the defect held. A relaxation stops, often at its first step in the second functional, once it is predicted to gain under 4 meV more in the first or 8 meV in the second, and that gain is counted. One that runs out of steps may have up to 50 meV left. The size correction (after Kumagai and Oba) uses a static permittivity of 12.7 to 14.7 by axis.", "Only the nearest neighbours are listed, so longer bonds may be left out.", "The remaining notes are on the crystal's structure and ground state.", "The gap in r²SCAN is typically 20 to 30% too narrow, by our tests."], "caution": "Some of these results are doubtful; see the notes after them.", "structure": {"cell": {"a": 4.049, "c": 20.224}, "sites": [["La", "6c", 0, 0, 0.2419], ["O", "6c", 0, 0, 0.1228], ["F", "6c", 0, 0, 0.3706]], "relaxed_in": "r²SCAN", "starting_structure": "a calculated one from the Materials Project"}, "values": {"stable_charges": null, "transition_levels": null, "formation_energy_with_fermi_level_at_valence_band_top_eV": null, "formation_energy_with_fermi_level_in_mid_gap_eV": null}, "ground_state": {"method": "r²SCAN", "program": "our DFT code", "energy_above_hull_meV_per_atom": 0, "magnetic_order": "none"}, "notes_on_the_results": {"notes": ["The band edges are HSE06's, by our DFT code, 5.9 eV apart. Aligned by the mean electrostatic potential, HSE06's valence-band top lies 0.66 eV below r²SCAN's, and its conduction-band bottom 0.50 eV above r²SCAN's, whose gap is 4.69 eV with the supercell's settings. Unless it is said below, a deep level stays put while those edges move, so its depth changes by that edge's shift.", "The defect's levels aren't settled, since at a charge of +3 a run didn't finish or didn't settle.", "The study goes on without counting those runs of the defect, so none of the numbers below is settled. As the Fermi level rises through the gap, the defect's charge goes from +3 to +2, then +1, then 0, then −3. (+3/+2) lies 0.11 eV above the valence-band top and 5.75 eV below the conduction-band bottom. (+2/+1) lies 1.13 eV above the valence-band top and 4.72 eV below the conduction-band bottom. (+1/0) lies 1.19 eV above the valence-band top and 4.66 eV below the conduction-band bottom. (0/−3) lies 1.59 eV above the valence-band top and 4.26 eV below the conduction-band bottom. It takes more than one electron at once, but there the charge −1 lies 0.01 eV higher and −2 lies 0.10 eV higher, so near that a negative U isn't shown.", "At a charge of −3, its 4 nearest O (at first 2.42 Å away) move about 0.3 Å outwards, and its 4 nearest F (at first 2.59 Å away) move about 0.25 Å outwards. At a charge of 0, with one unpaired electron and 93% of the atoms' spin on two O, one O atom nearby moves 1.2 Å towards the site, and then has 1 O at 1.35 Å. At a charge of +1, one O atom nearby moves 2.6 Å, and then has 1 O at 1.45 Å, while one other O atom moves 1.6 Å, and 3 atoms have between them formed 2 O–O bonds of 1.45 to 1.49 Å. At a charge of +2, with one unpaired electron and 75% of the atoms' spin on two O, one O atom nearby moves 2.6 Å, and then has 1 O at 1.38 Å, while one other O atom moves 1.8 Å towards the site, and 3 atoms have between them formed 2 O–O bonds of 1.34 to 1.38 Å. At a charge of +3, one O atom nearby moves 3.7 Å, into the empty site, and then has 1 O at 1.35 Å, and 4 atoms have between them formed 2 O–O bonds of 1.35 Å.", "Formation energy, not settled: 1.40 eV with the Fermi level in mid-gap (2.99 eV at the valence-band top and −7.38 eV at the conduction-band bottom), under the conditions of growth that favour the defect most, with a chemical potential, counted from the element at 0 K, of −8.04 eV for La, in equilibrium with O₂ gas at 1000 K and 1 bar and solid LaF₃ from the Materials Project. Under the conditions that favour it least, it costs 8.04 eV more. Where the energy is below zero, the defect would form until it had moved the Fermi level.", "At a charge of 0 the defect can capture an electron from the conduction-band bottom, which frees 4.26 eV. Its luminescence isn't settled, since its levels aren't, so these numbers are only for information. The atoms then rearrange, by 9.4 amu^½ Å in mass-weighted distance, and give 1.76 eV to phonons, so the emission peaks at 2.50 eV. Of that relaxation, 0.41 eV is the correction for the cell's size, mostly for the ions' polarisation beyond it. The motion and its forces are only those within the cell. An atom moves by 1.5 Å or more, so that distance is too long if a like site lies nearer. By the forces that set off that motion, the phonons' mean energy is 75 meV, and so the Huang–Rhys factor is 23. That makes the band 0.86 eV wide at half its height in the cold, and 0.91 eV at 300 K. The two states' parabolas cross 0.88 eV up, which is the classical barrier to capture without light. Any error in HSE06's gap passes into these energies. This capture is at the level (0/−1), 1.60 eV above the valence-band top and 4.26 eV below the conduction-band bottom. That isn't among the levels above, since the state at a charge of −1 misses being stable by 0.01 eV where it comes nearest. In that state, one O atom nearby moves 2.0 Å, and then has 1 O at 1.48 Å.", "At a charge of +3 and −1 at least one starting structure didn't settle, or rearranged the whole cell, and is left out. At a charge of −1 or above, the vacancy's holes can bond the anions around it in many ways. So further starting structures brought those anions together, or moved one towards the empty site. The most promising new structures, if any, were also relaxed in r²SCAN, and count where it finds them clearly lower. A still lower one isn't ruled out. Much of the conduction-band bottom lies on La, whose 4f levels r²SCAN misplaces, so the defect's levels are less sure than usual. That near the valence-band top, and at so high a charge, (+3/+2) may not lie in the gap at all, given the error of the correction for the cell's size."], "on_the_method": {"known_error": "This sort of defect wasn't checked systematically, but donors' levels deeper than 0.1 eV were 0.4 eV from measured ones on average, and anion vacancies' 0.6 eV; formation energies were 0.5 eV off for Schottky and Frenkel pairs, nearly all in halides, and a like calculation of neutral oxygen vacancies was 0.8 eV off."}}, "run_times": {"this_property": ["Our DFT code, r²SCAN single point (6 atoms, 108 k-points): 5 s on 4 vCPUs (AMD EPYC).", "Our DFT code, HSE06 single point with band energies (6 atoms, 64 k-points, bands at 1 k-point): 16 s on 16 vCPUs (AMD EPYC).", "Our DFT code, r²SCAN single point with band energies (6 atoms, 196 k-points, bands at 4 k-points): 5 s on 4 vCPUs (AMD EPYC).", "Our DFT code, r²SCAN DFPT Γ-point phonons, permittivity and Born charges with their ground state (6 atoms, 108 k-points, further k-points of its own for the field's response): 23 s on 4 vCPUs (AMD EPYC).", "pydefect, finite-size charge corrections, 57 runs: 2 to 3 s each on 4 vCPUs, summing to 2.0 min.", "Its runs, timed or not, include those on the perfect crystal, and any on an element, but not those behind its hull of competing phases."]}}